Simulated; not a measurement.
{"defect": "interstitial H", "place": "7.7 Å from the electrode's outer plane at interface 1, in the amorphous HfO₂", "stack": "amorphous HfO₂ between TaN(001) electrodes", "series": ["Interstitial H, in a stack of amorphous HfO₂ between TaN(001) electrodes, by its depth", "Interstitials in the middle of the oxide, in a stack of amorphous HfO₂ between TaN(001) electrodes, by the element", "Interstitial H in the middle of the oxide, for amorphous HfO₂ between electrodes, by the electrode"], "model": "The clean cell has 301 atoms and an area of 126 Å², with sides of 11.2 and 11.2 Å. It repeats the electrode and the oxide with no vacuum, so it's a shorted capacitor with two interfaces, whose outer planes of metal are 18.6 Å apart. The electrode is 5 atomic planes of stoichiometric rock-salt TaN(001). It has r²SCAN's lattice. The oxide has its exact formula, with no further oxygen for the electrode. So thin a glass lies partly in layers along the electrodes. The learned potential PET-MAD melted the oxide and cooled it over 19 ps to its bulk's density, with springs that kept the electrode whole and the layers from mixing. r²SCAN took the lowest of 3 such stacks, moved oxygen between its faces and its middle to let out a frozen charge, tried 28 local disturbances on it (none of the last round lowered it by over 0.06 eV), and relaxed its atoms and period. It is one model, and a real interface has many structures. A barrier comes from a straight line through the oxide's inner potentials, extended towards the metal, though in a glass they can bend. ", "method": "Plane-wave PAW DFT, with waves that fade out about a cutoff of 510 eV and end at 561, a shifted 2×2×1 k-mesh and 0.2 eV of Gaussian smearing, extrapolated to none. The meta-GGA r²SCAN and the screened hybrid HSE06 each relaxed all the atoms, and the meta-GGA LAK is a single point on r²SCAN's structures. Each functional's last run had a search for lower electronic states, and a free spin unless a note says otherwise. A hybrid gives the oxide the widest gap of these, and is the least suited to the metal. The learned potential PET-MAD relaxed 26 starts at this site. r²SCAN relaxed 3 of the resulting forms, and then the lowest with its ions moved as for a higher and a lower charge. HSE06 began from r²SCAN's lowest, from any near rival of another charge, and with those moves if a level lay near the Fermi level. Before r²SCAN's lowest form was chosen, another learned potential relaxed 64 distortions of the best so far, and r²SCAN relaxed 1 of the new forms that it gave. The lattice is the clean stack's. Every formation energy includes r²SCAN's step to a 4×4×1 mesh, which is −0.00 eV. The oxide's band edges are its bulk's in the same functional, lined up by the potential at its inner atoms. A glass's lie in the tails of its bands. The cell is neutral, so any charge on the defect comes from the electrodes, whose Fermi level sets it. Every value is for this cell's 8.0 × 10¹³ defects per cm², with no correction to a lone defect. Inside the oxide that density favours smaller charges, lowers a positive defect's levels and raises a negative one's. No value has vibrations or temperature.", "known_errors": "Against 10 measured barriers for electrons, in stacks with stoichiometric interfaces, HSE06 was 1.34 eV off on average (42% of their size), mostly too low. That failed our check, as it did no better between like cases than predicting no change. Against 8 measured barriers for electrons, in stacks with oxidised interfaces, HSE06 was 0.80 eV off on average (25% of their size), mostly too low. That failed our check, as it did no better between like cases than predicting no change. A defect's shift of the barrier had the measured sign in 9 of 9 cases in HSE06, as a median over sites, though 7 of those medians were under 0.1 eV. No formation energy or size of a shift was checked. Where this model's barriers differ from a real gate's, a defect inside the oxide can take another charge there, and its energy differs by about its charge times that. In r²SCAN, doubling the cell's area (at one k-point) lowered the formation energies of charged defects inside the oxide by 0.07 to 0.21 eV in HfO₂ (four cases, averaging 3.5% of their mean size) and by 0.4 to 0.5 eV in SiO₂ (three, 23%). It moved two in amorphous Al₂O₃ by −0.1 and +0.7 eV, the second of which had rebuilt the small cell's glass, and two at an interface by up to 0.06 eV. A harder search, from other random starts, agreed within 0.02 eV in 22 of 23 sampled cases, and lowered one O vacancy in a glass by 1.4 eV (23%). Both used only PET-MAD. Further starts from another learned potential lowered 5 of 50 cases by over 0.1 eV, by a median of 0.4 eV (19%) and up to 4.8, and the method says whether this case had those. No search annealed, so a lower form can still be missed, above all in a glass.", "notes": ["In HSE06 the spins of far atoms differ from the clean stack's, which adds noise to that energy.", "Only places within 3 to 4 Å of one void were tried, and in a glass a search from 1 Å away has ended half an eV apart."], "conventions": "A formation energy exchanges atoms with H₂ molecules. Edges and peaks count from the Fermi level, and the near atoms' places from the defect, with z rising through the oxide from interface 1 to 2. The barrier runs from the Fermi level to the oxide's conduction edge, and HSE06's is for its own relaxed stack. The bands' shift fades towards a far electrode because the two are shorted. A peak is one in the density of Kohn–Sham states on the oxide's atoms near the defect, between −5 and +2.8 eV, and isn't a charge transition level. An orbital of both spins that lay wholly on those atoms would count as two states. The defect's charge state counts from the clean site, and is inferred from the count of electrons, the spin and the electrode's gain of Bader electrons, where those agree. Other charge states are given if they were found within 0.7 eV in r²SCAN, or 0.35 in HSE06. The electrode's gain is a tenth to four fifths of the charge, since the oxide's polarisation offsets part of it, and its outer layer can take part.", "formation_energy_eV": {"HSE06": 0.39, "LAK": 0.16, "r²SCAN": 0.29}, "inferred_charge_state": {"HSE06": "not clear", "LAK": "not clear", "r²SCAN": "not clear"}, "agreement_of_the_functionals": {"formation_energy": "the same sign in all, with a spread of 0.23 eV, or 82% of its mean size"}, "relaxed_structure": {"HSE06": {"bonds_angstrom": {"H302": {"Hf274": 1.94, "Hf300": 1.99}}, "new_bonds_between_host_atoms_angstrom": {"O135–Hf274": 2.75}, "largest_move_of_a_host_atom_angstrom": {"within 5 Å": 0.34, "beyond": 0.12}, "near_atoms_angstrom": {"H302": [0.0, 0.0, 0.0], "Hf274": [0.38, 0.01, -1.91], "Hf300": [-0.12, -1.91, 0.54], "O136": [-1.1, -1.38, -1.23], "O171": [1.76, 1.17, -0.79], "O242": [1.02, -0.65, 1.92], "O131": [1.7, -1.49], "O137": [-1.45, 1.8], "O135": [-1.16, 2.12, -1.04], "Hf299": [-0.5, 0.63, 2.71], "O169": [0.56, 2.22, 1.84], "Hf221": [3.19, -0.27, -0.05], "O215": [-2.01, 1.79, 1.96], "Hf301": [-1.15, 3.25, 0.77], "O205": [0.33, 1.65, -3.19], "Hf210": [2.32, 2.75, 0.4], "O294": [3.23, 1.11, 1.35]}}, "r²SCAN": {"bonds_angstrom": {"H302": {"Hf274": 1.93, "Hf300": 1.99}}, "new_bonds_between_host_atoms_angstrom": {"O135–Hf274": 2.69}, "largest_move_of_a_host_atom_angstrom": {"within 5 Å": 0.34, "beyond": 0.11}}}, "other_minima_without_the_electronic_search": {"r²SCAN": [{"eV_higher": 0.27, "bonded_to": "two Hf", "spin_in_the_oxide_muB": 0.2}, {"eV_higher": 1.12, "bonded_to": "one O"}]}, "electrons": {"HSE06": {"oxide_edges_nearest_the_defect_in_the_clean_stack_eV": {"valence": -4.34}, "those_edges_as_the_layer_of_defects_shifts_them_eV": {"valence": -4.31, "conduction": 1.24}, "peaks_that_it_adds_in_that_gap": [{"eV": -3.42, "state": "filled", "states_on_the_near_atoms": 1.7, "mostly_on": ["H302", "O171", "O136"]}], "bader_electrons_gained_by_the_electrode": -0.02, "bader_charges": {"H302": -0.52, "Hf274": 2.7, "Hf300": 2.71}, "their_changes_from_the_clean_stack": {"Hf274": -0.06, "Hf300": -0.05}, "spin_on_the_near_atoms_muB": 0.01, "shift_of_the_oxide's_bands_eV_by_distance_from_that_interface": {"4 Å": -0.03, "7 Å": 0.0, "10 Å": 0.06, "12 Å": 0.07, "15 Å": 0.04}}, "LAK": {"oxide_edges_nearest_the_defect_in_the_clean_stack_eV": {"valence": -3.71}, "those_edges_as_the_layer_of_defects_shifts_them_eV": {"valence": -3.67, "conduction": 0.91}, "peaks_that_it_adds_in_that_gap": [{"eV": -3.03, "state": "filled", "states_on_the_near_atoms": 1.7, "mostly_on": ["H302", "O171", "O136"]}], "bader_electrons_gained_by_the_electrode": -0.04, "bader_charges": {"H302": -0.55, "Hf274": 2.71, "Hf300": 2.73}, "their_changes_from_the_clean_stack": {"Hf274": -0.05, "Hf300": -0.04}, "spin_on_the_near_atoms_muB": 0.01, "shift_of_the_oxide's_bands_eV_by_distance_from_that_interface": {"4 Å": -0.03, "7 Å": -0.01, "10 Å": 0.06, "12 Å": 0.07, "15 Å": 0.04}}, "r²SCAN": {"oxide_edges_nearest_the_defect_in_the_clean_stack_eV": {"valence": -3.58}, "those_edges_as_the_layer_of_defects_shifts_them_eV": {"valence": -3.52}, "peaks_that_it_adds_in_that_gap": [{"eV": -2.83, "state": "filled", "states_on_the_near_atoms": 1.7, "mostly_on": ["H302", "O171", "O136"]}], "bader_electrons_gained_by_the_electrode": -0.06, "bader_charges": {"H302": -0.52, "Hf274": 2.65, "Hf300": 2.67}, "their_changes_from_the_clean_stack": {"Hf274": -0.06, "Hf300": -0.05}, "spin_on_the_near_atoms_muB": 0.01, "shift_of_the_oxide's_bands_eV_by_distance_from_that_interface": {"4 Å": -0.01, "7 Å": 0.02, "10 Å": 0.07, "12 Å": 0.08, "15 Å": 0.05}}}, "run_times": ["search of the defect's forms with the learned potential PET-MAD (302 atoms): 410 s on 16 vCPUs (Intel Xeon).", "relaxation with r²SCAN, 7 runs (301 to 302 atoms): 140 to 1,721 s each on 32 vCPUs (AMD EPYC).", "single point with r²SCAN, 3 runs (301 to 302 atoms): 437 to 1,313 s each on 32 vCPUs (AMD EPYC).", "relaxations with a learned potential, and not DFT (302 atoms): 10 s on one shared H100.", "single point with r²SCAN (302 atoms): 1,438 s on 60 vCPUs (AMD EPYC).", "single point with HSE06, 2 runs (301 atoms): 286 to 314 s each on one H200.", "relaxation with HSE06, 2 runs (301 to 302 atoms): 71 to 113 s each on one H100.", "single point with HSE06 (302 atoms): 333 s on one H100.", "single point with LAK, 2 runs (301 to 302 atoms): 1,322 to 1,476 s each on 32 vCPUs (AMD EPYC)."]}